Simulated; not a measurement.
{"formula": "RbPbTaS4", "space_group": "P2_1/m", "property": "refractive index and optical absorption", "method": {"name": "r²SCAN with spin–orbit coupling, by independent particles, with the shift that would give HSE06's gap without the coupling, and without excitons, local fields or phonons", "program": "dft", "known_error": "In our tests it missed 15 measured gaps of compounds of Tl, Pb or Bi by 0.4 eV on average, mostly too low, and eight refractive indices were 4% too high."}, "notes": ["Each transition is smeared by 0.1 eV, which limits how well an onset is placed.", "The remaining notes are on the crystal's structure and ground state.", "The gap in r²SCAN+rVV10 is typically 20 to 30% too narrow, by our tests.", "With spin–orbit coupling a gap in r²SCAN+rVV10 is usually too narrow, so it needn't be nearer the real one than the gap without."], "structure": {"cell": {"a": 6.952, "b": 6.959, "c": 8.859, "beta": 107.42}, "sites": [["Rb", "2e", 0.228, 0.25, 0.4364], ["Pb", "2e", 0.2593, 0.25, 0.9472], ["Ta", "2e", 0.7138, 0.25, 0.8178], ["S", "2e", 0.9084, 0.25, 0.6528], ["S", "2e", 0.9149, 0.25, 0.0721], ["S", "4f", 0.4984, 0.0059, 0.2235]], "relaxed_in": "r²SCAN+rVV10", "starting_structure": "a calculated one from the Alexandria database"}, "values": {"refractive_index_at_long_wavelengths": 2.38, "electronic_permittivity": 5.65, "refractive_index_at_589_nm": 2.56, "refractive_index_at_589_nm_by_polarisation": {"nearly perpendicular to the ab plane": 2.46, "along b": 2.52, "at 3° from a": 2.68}, "birefringence_at_long_wavelengths": 0.161, "birefringence_at_589_nm": 0.225, "abbe_number": 9.4, "onset_of_direct_absorption_at_1_per_μm_eV": 3.13, "onset_above_band_gap_eV": 0.07, "onset_of_direct_absorption_at_10_per_μm_eV": 3.32, "direct_absorption_at_589_nm_per_μm": 0, "efficiency_of_an_ideal_solar_cell_0.5_μm_thick_by_direct_absorption_percent": 3.1}, "ground_state": {"method": "r²SCAN+rVV10", "program": "dft", "energy_above_hull_meV_per_atom": 18, "magnetic_order": "none"}, "notes_on_the_results": {"notes": ["Every transition is moved up by 0.51 eV, which without the coupling would make the least direct gap 3.43 eV, as in HSE06. The coupling narrows r²SCAN's least direct gap by 0.31 eV, to 2.62 eV, which the shift makes 3.12 eV. It narrows r²SCAN's band gap by 0.23 eV, and the same change turns the 3.30 eV in HSE06 into 3.07 eV.", "Some polarisation reaches 1 per μm at 3.12 eV, and at 3.20 eV all of them do, a spread of 0.08 eV. The first polarisation lies at 15° from a and the last at 31° from c, 89° apart.", "Up to 10 eV, the mean ε₂, smoothed by 0.1 eV, has peaks of 7.5 at 4.2 eV and 7.9 at 5.3 eV.", "Sunlight (AM1.5G) offers 1.5 mA/cm² above the band gap of 3.07 eV, of which a film 500 nm thick on a mirror, with no reflection at its front, absorbs 1.2 by direct transitions. With only the radiative loss of a perfect absorber with that gap, a film's efficiency would be 3.1%.", "Without the coupling, by the same functional and shift, absorption would reach 1 per μm at 3.43 eV, which is 0.13 eV above its band gap of 3.30 eV; the spread between polarisations would be 0.18 eV; the index at 589 nm would be 2.50; the Abbe number would be 11.2; a film's efficiency would be 1.5%."]}, "run_times": {"this_property": ["r²SCAN single point, 2 runs (14 atoms): 18 s (24 k-points) and 35 s (96 k-points) on 4 vCPUs (Intel Xeon).", "r²SCAN single point with band energies, 3 runs (14 atoms, 24 k-points): from 7 s (bands at 76 k-points) to 14 s (bands at 68 k-points) on 16 vCPUs, summing to 30 s.", "HSE06 single point with band energies (14 atoms, 24 k-points, bands at 8 k-points): 40 s on 16 vCPUs (Intel Xeon).", "r²SCAN+SOC single point with band energies (14 atoms, 24 k-points, with a search for the band edges over many further k-points): 10 s on 16 vCPUs (AMD EPYC).", "r²SCAN+SOC single point with independent-particle optics (14 atoms, 72 k-points, 576-point k-mesh for the optics, 286 bands): 9.3 min on 16 vCPUs (Intel Xeon).", "r²SCAN single point with independent-particle optics (14 atoms, 72 k-points, 576-point k-mesh for the optics, 143 bands): 52 s on 16 vCPUs (Intel Xeon).", "r²SCAN single point with independent-particle optics (14 atoms, 48 k-points, 24-point k-mesh for the optics, 143 bands, k·p interpolation between the k-points): 2.7 min on 4 vCPUs (Intel Xeon).", "Together these used 3.3 vCPU-hours."]}}